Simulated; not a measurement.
{"fragment": "Zn(C2H5)(acac)", "formula": "ZnC7H12O2", "abbreviations": {"acac": "acetylacetonate, C5H7O2"}, "face": "Mo(110)", "about": "Part of a network of reactions for the thermal atomic layer deposition of Mo on itself. The slab was cut from the crystal at rev-vdW-DF2's lattice (a = 3.149 Å), and is 6.7 Å thick, with its lowest 50% of atoms held. In rev-vdW-DF2's tests of this slab with Cl, CO and an adatom, a finer k-mesh than the energies' moved an energy of adsorption by up to 0.03 eV (1.5%), a wider cell (where the site was the same) by 0.02 eV (0.8%), and more held layers by 0.02 eV (0.9%), where the percentages are of those energies' mean size. ", "method": "Plane-wave PAW DFT. rev-vdW-DF2 made the structures and vibrations, from starts that learned potentials proposed, and r²SCAN+rVV10, optB88-vdW and RPBE are single points on those structures. optB88-vdW is close kin to rev-vdW-DF2, so their agreement shows little, and RPBE has no dispersion, so it binds large fragments too weakly. A star marks what is adsorbed. Each fragment is alone in its cell on a clean face, where a film that grows is crowded and rough. Energies are electronic, with no zero-point energy unless they say so. The slab is Mo100, with its lowest 50 atoms held, in a cell of 1.75 nm² by 25 Å, with a dipole correction. Its k-mesh is 2×2 shifted for structures and 3×3 for energies, which are extrapolated from a Gaussian smearing of 0.2 eV. Each energy had a search for lower electronic states. rev-vdW-DF2's also tested for a magnet, and the other methods have spin only where it found one. Free molecules and solids were relaxed in rev-vdW-DF2 too, in cells and meshes of their own, and each method has one cutoff for them and the slab. Atoms count as bonded within 1.22 times the sum of their covalent radii plus 0.1 Å, and hollows of different stacking aren't told apart. Wavenumbers are with the slab held still, so by the reduced mass the stretch of a bond to one of its atoms is too low, by up to about half where that atom is much the lighter.", "search": "The learned potential PET-MAD relaxed 112 starts, which were made by docking it at random sites. It then tried 96 changes to the lowest. Another learned potential relaxed 144 more starts. DFT relaxed 6 of the proposed structures.", "known_errors": ["Against 9 binding energies of H, O and small molecules on Ru, Rh and Ir, derived from measurements, the mean absolute error was 0.33 eV (29% of the mean size) in rev-vdW-DF2, 0.49 (43%) in r²SCAN+rVV10, 0.33 (29%) in optB88-vdW and 0.29 (25%) in RPBE. In rev-vdW-DF2, all of them were too strong. RPBE's error is mostly that of NH₃ and two alkanes, which it binds too weakly or not at all. In rev-vdW-DF2, 7 differences between them of over 0.2 eV (0.61 on average) were 25% off, and 100% had the right sign. So rev-vdW-DF2 missed our pass mark (0.2 eV and 25%, with differences under 50% off and 85% right in sign). Trends between faces are barely tested. No measured case had a halogen, a precursor or a large ligand, or was on Mo or a compound.", "In all 26 whole reactions that were checked against tabulated enthalpies (of metal halides, carbonyls and RuO₄), all four methods put the way from the gaseous precursor to the film too far uphill, by a mean 1.6 to 1.9 eV a molecule (47% to 57% of the mean size). Their spread doesn't show this error, and how it's shared among the steps is unknown.", "A random 75 early fragments were searched again, about three times as hard and from another seed. In rev-vdW-DF2 that found a state over 0.1 eV lower (3% of a mean formation energy) in 6 of them, by at most 0.8 eV. The larger ones among them had had about 50 to 65 starts on PET-MAD, where later ones have 112."], "first_starts_that_became_something_else_on_PET-MAD": {"Zn(C2H5)* + acac*": 44, "Zn(acac)* + C2H5*": 7, "Zn(CH3C(O)CC(CH3)O)(C2H5)* + H*": 4, "Zn(C2H5)* + CH3C(O)CC(CH3)O* + H*": 1, "others": 1}, "adsorption_energy_eV": {"reaction": "Zn(C2H5)(acac)(g) → Zn(C2H5)(acac)*", "rev-vdW-DF2": -3.52, "r²SCAN+rVV10": -3.96, "optB88-vdW": -3.43, "RPBE": -1.17, "range": "2.79 eV, 92% of their mean size (0.53 eV without RPBE)", "signs": "agree"}, "formation_energy_eV": {"reaction": "Zn(solid) + 7 CH4(g) + 2 H2O(g) → Zn(C2H5)(acac)* + 10 H2(g)", "rev-vdW-DF2": 3.45, "r²SCAN+rVV10": 3.91, "optB88-vdW": 3.35, "RPBE": 6.62, "range": "3.27 eV, 75% of their mean size (0.56 eV without RPBE)", "signs": "agree"}, "desorption": {"about": "Whole, by detailed balance with an ideal gas, assuming that every collision sticks with no barrier, on 15 sites a nm². It may react sooner. The adsorbate's atoms vibrate harmonically on a rigid slab, with imaginary modes and those under 50 cm⁻¹ raised to that, which understates the entropy of what is loosely bound.", "°C": [200, 300, 400], "rev-vdW-DF2_zero_point_change_on_adsorbing_eV": -0.11, "free_energy_of_adsorption_at_10_Pa_eV": {"rev-vdW-DF2": [-2.05, -1.73, -1.41], "r²SCAN+rVV10": [-2.5, -2.17, -1.85], "optB88-vdW": [-1.96, -1.64, -1.32], "RPBE": [0.3, 0.62, 0.94]}, "log10_rate_constant_per_s": {"rev-vdW-DF2": [-18.1, -11.5, -6.9], "r²SCAN+rVV10": [-22.8, -15.4, -10.2], "optB88-vdW": [-17.1, -10.7, -6.2], "RPBE": [6.9, 9.2, 10.7], "range": [29.7, 24.6, 20.9], "range_without_RPBE": [5.7, 4.7, 4.0]}}, "in_rev-vdW-DF2": {"bonded": "Zn to 3 Mo; H to 1 Mo (×2); C to 2 Mo; O to 1 Mo (×2); C to 1 Mo (×2); C to 3 Mo", "bonds_to_the_slab_Å": {"Zn1–Mo(s)": [2.72, 2.88, 2.96], "H12–Mo(s)": [2.15], "C13–Mo(s)": [2.52, 2.69], "O14–Mo(s)": [2.06], "C15–Mo(s)": [2.26], "C17–Mo(s)": [2.5, 2.6, 2.67], "C18–Mo(s)": [2.58], "H19–Mo(s)": [2.04], "O22–Mo(s)": [2.04]}, "own_bonds_Å": {"Zn1–C2": 1.98, "C2–C5": 1.52, "C9–C13": 1.5, "Zn1–O14": 2.17, "C13–O14": 1.37, "C13–C15": 1.42, "C15–C17": 1.46, "C17–C18": 1.51, "C18–H19": 1.16, "Zn1–O22": 2.27, "C17–O22": 1.39}, "bader_charge_e": -1.26, "bader_charges_e": {"Zn1": 0.59, "C2": -0.24, "C5": 0.04, "C9": -0.02, "C13": 0.41, "O14": -1.11, "C15": -0.17, "C17": 0.32, "C18": -0.04, "O22": -1.08}, "work_function_eV": {"clean": 4.84, "with_it": 4.33}, "d_band_centre_of_the_bonded_atoms_when_clean_eV": -0.2, "largest_move_of_a_slab_atom_Å": 0.14, "wavenumbers_cm-1": "40 45 52 71 86 103 115 149 159 187 197 228 229 232 236 255 299 312 350 360 435 447 484 521 562 607 613 695 811 841 894 923 926 961 990 998 1026 1054 1115 1150 1181 1208 1252 1299 1321 1356 1366 1378 1402 1415 1434 1440 1480 1517 2294 2529 2903 2933 2934 2952 2960 2968 2991 3037 3040 3072", "structure_Å": "Zn1 0.00 0.00 2.30; C2 -0.10 -0.97 4.03; H3 0.52 -0.38 4.72; H4 -1.15 -0.88 4.35; C5 0.35 -2.42 3.97; H6 0.27 -2.91 4.96; H7 -0.27 -3.01 3.27; H8 1.39 -2.52 3.63; C9 2.58 3.63 2.75; H10 2.90 3.09 3.65; H11 2.44 4.69 2.99; H12 3.50 3.53 2.09; C13 1.34 2.99 2.20; O14 1.42 1.63 2.12; C15 0.09 3.66 2.36; H16 0.12 4.64 2.84; C17 -1.23 3.11 2.08; C18 -2.39 3.90 2.64; H19 -3.24 4.21 1.93; H20 -2.07 4.83 3.11; H21 -2.93 3.26 3.36; O22 -1.45 1.74 2.13; Mo(s) 1.27 1.33 0.09; Mo(s) -0.65 -1.26 -0.02; Mo(s) -1.54 1.31 0.13; Mo(s) 3.03 3.92 0.03; Mo(s) 0.28 3.94 0.12; Mo(s) -2.45 3.94 0.07"}, "doubts": ["Some of these results are doubtful; see the notes after them."], "notes_on_the_results": {"doubts": ["In DFT 2 of its 6 starts didn't stay whole, and the lowest of those became Zn(C2H5)* + acac*, so this minimum may be a high and short-lived one, whose energy is no guide to how strongly the face binds it."]}, "run_times": ["a search for a fragment's poses with the learned potential PET-MAD (122 atoms): 1,194 s on 16 vCPUs (AMD EPYC).", "relaxations with a learned potential, and not DFT (122 atoms): 38 s on one shared H100.", "rev-vdW-DF2 relaxation of a slab, 7 runs (100 to 122 atoms): 112 to 2,317 s each on 16 vCPUs (AMD EPYC, Intel Xeon).", "rev-vdW-DF2 single point on a slab, with a search for lower electronic states, 3 runs (100 to 122 atoms): 64 to 621 s each on 16 vCPUs (AMD EPYC).", "r²SCAN+rVV10 single point on a slab, with a search for lower electronic states, 2 runs (100 to 122 atoms): 253 to 716 s each on 16 vCPUs (AMD EPYC, Intel Xeon).", "optB88-vdW single point on a slab, with a search for lower electronic states, 2 runs (100 to 122 atoms): 78 to 466 s each on 16 vCPUs (AMD EPYC, Intel Xeon).", "RPBE single point on a slab, with a search for lower electronic states, 2 runs (100 to 122 atoms): 63 to 91 s each on 16 vCPUs (AMD EPYC).", "rev-vdW-DF2 force constants of an adsorbate by finite differences in the DFT code, 4 runs (122 atoms): 1,281 to 2,127 s each on 16 vCPUs (AMD EPYC, Intel Xeon)."]}